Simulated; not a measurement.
{"formula": "TaP3", "space_group": "Imm2", "property": "plasma frequency and Fermi velocity", "method": {"name": "r²SCAN", "program": "The DFT code and BoltzTraP2 26.3.1", "known_error": "In our tests on 28 metals, its plasma frequencies missed the measured ones by 13% in the median and were mostly too high, most of all in the magnets Fe and FeSn, at 1.7 and 2.6 times the measured."}, "notes": ["The sums over the Fermi surface are at 300 K, without spin–orbit coupling. The plasma frequency is Drude's, unscreened. All electrons are taken to have one mean free path λ, which isn't calculated. Correlations that make electrons heavier are left out."], "caution": "Some of these results are doubtful; see the notes after them.", "structure": {"cell": {"a": 3.352, "b": 7.774, "c": 4.908}, "sites": [["Ta", "2a", 0, 0, 0], ["P", "2b", 0, 0.5, 0.1139], ["P", "4d", 0, 0.315, 0.789]], "relaxed_in": "r²SCAN", "starting_structure": "a calculated one from the Alexandria database"}, "values": {"plasma_frequency_eV": 1.66, "rms_fermi_velocity_1e5_m_per_s": 4.41, "resistivity_times_mean_free_path_1e-16_ohm_m2": 85.8, "lowest_plasma_frequency_eV": 1.06, "highest_plasma_frequency_eV": 2.24, "resistivity_times_mean_free_path_along_best_axis_1e-16_ohm_m2": 51.4, "resistivity_times_mean_free_path_along_worst_axis_1e-16_ohm_m2": 159}, "ground_state": {"method": "r²SCAN", "program": "dft", "energy_above_hull_meV_per_atom": 55, "magnetic_order": "none"}, "notes_on_the_results": {"notes": ["The plasma frequency is 2.24 eV along a, 1.47 along c and 1.06 along b, with a root mean square of 1.66. On their own k-mesh, these sums have 0.087 states per eV and atom at the Fermi level.", "The resistivity times λ is 51.4 × 10⁻¹⁶ Ω m² along a, 109 along c and 159 along b, with a harmonic mean of 85.8.", "A check of the slopes at some points suggests that the interpolation makes the plasma frequency about 4% too high."]}, "run_times": {"this_property": ["r²SCAN single point with band energies, 6 runs (4 atoms, 675 k-points): from 11 s (bands at 188 k-points) to 19 s (bands at 497 k-points) on 4 vCPUs (AMD EPYC), summing to 90 s.", "r²SCAN single point with band energies, 5 runs (4 atoms, 675 k-points): from 12 s (bands at 1,272 k-points) to 18 s (bands at 3,391 k-points) on 16 vCPUs (AMD EPYC), summing to 78 s.", "BoltzTraP2, band interpolation and Boltzmann transport, 3 runs (4 atoms, 3 bands): from 5 s (188 irreducible k-points) to 14 s (1,272 irreducible k-points) on 4 vCPUs (Intel Xeon), summing to 25 s.", "BoltzTraP2, band interpolation and Boltzmann transport, 2 runs (4 atoms, 3 bands): 39 s (3,564 irreducible k-points) and 5.8 min (10,171 irreducible k-points) on 32 vCPUs (AMD EPYC).", "Together these used 3.9 vCPU-hours."]}}